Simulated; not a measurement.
{"material": "amorphous La₂O₃", "defect": "Ca in place of La", "method": "These results are calculated by density functional theory, in the hybrid HSE06 unless a key names another functional. The film is modelled by 6 periodic cells, with no surface, which were chosen from 9 for a low energy and a wide gap. First the learned potential PET-MAD-S 1.6 quenched them from the melt at about 400 K/ps, with springs to keep hot anions from pairing. r²SCAN then aged each by keeping whichever of over 100 local disturbances lowered it, and r²SCAN+rVV10 relaxed it to zero stress. Plain r²SCAN then relaxed its atoms once more. Each site is a random La atom of a cell. The film only relaxes about the defect, and isn't melted or annealed with it, so an impurity that was there during growth may be bonded otherwise. Our plane-wave PAW DFT code relaxed each charge at fixed volume and spin, first in r²SCAN (500 eV) from distorted starts and from the neighbouring charges' structures, and then in HSE06 (450 eV) from the best of those, at Γ. Spin–orbit coupling and zero-point motion are left out. Charged cells have Kumagai and Oba's correction, and vertical levels that of Gake et al., both in our own code, with the film's dielectric constants from perturbation theory in r²SCAN, at Γ in one to three of its cells.", "known_error": "In our tests, mostly on vacancies, H and main-group guests in oxides and nitrides, a site's thermodynamic level in HSE06 moved by 0.05 eV in VASP at the same structures (root mean square), by 0.2 in a cell four times as large, and by 0.2 with 60% more starts, which moved a mean of six sites by 0.1. Most hardly moved, and a few by 1 eV or more. Those starts moved HSE06's vertical levels by 0.4 eV, and formation energies in both HSE06 and r²SCAN by 0.2, apart from two sites in Si₃N₄. Where we compared them, HSE06's gaps of such cells lay from about 1.5 eV under measured ones (SiO₂ and AlN) to about 1 over (Nb₂O₅), so whether a level near an edge is in a real film's gap isn't settled.", "check_against_measurements": "In HSE06, eleven vertical levels in amorphous oxides were 0.9 eV from measured absorption, photoemission and detrapping energies (root mean square), which misses our bar of 0.6, though an absorption also has the attraction that these leave out. The error in a change was 1.2 eV, against 2.1 for predicting none. HSE06's thermodynamic levels in two silicate glasses failed against redox potentials in melts: under 80% of pairs were in order, and changes were worse than predicting none. A melt compensates each charge and these cells don't, and the errors follow the defect's charge, by about 1 eV for each unit.", "definitions": "A level is the Fermi level at which two relaxed charges are equal in energy, whatever barrier lies between them. A vertical level keeps the atoms of its first charge, and has no attraction between electron and hole. Each method's edges are its own highest filled and lowest empty levels of the same cell with nothing added. They can be tail states, and they and the film's own traps can lie on the miscoordinated atoms that a fast quench leaves. U is the level at which a charge gains an electron less that at which it loses one. It is given only at sites where every carrier is on or beside the defect, and the spin on the Ca changes in both steps with no bond between anions made or broken, so its mean needn't be the difference of the mean levels. A carrier counts as spread if under about half of it lies in a sphere of 15 atoms' volume. So small a cell can't hold a shallow, hydrogen-like state. A state with no unpaired electron is spin-restricted. Each method has its own state of each charge, which is the lowest that it found, except that one with a spread carrier has to be 0.7 eV lower to count, and one with a carrier trapped elsewhere 0.5 eV. Charges that weren't tried can be lower, as the film itself can trap further carriers. A bond is any contact within 0.45 Å of the covalent radii's sum that no third atom bridges at over 80°. Formation energies have the Fermi level at the method's own valence edge, and exchange atoms with fcc Ca and double hcp La. They leave out what the glass itself gained, where undoing the defect shows a gain. If the Ca held all the change, its formal valence would be the charge plus 3. An atom's spin or share is that in its Voronoi cell.", "charges_tried": ["0", "−1"], "site": "5 of 6", "place_angstrom": [1.34, 4.95, 6.2], "bonds_of_the_La_that_was_there_in_r2scan": "O at 2.26, O at 2.41, O at 2.41, O at 2.53, O at 2.54, O at 2.87 Å", "the_host_cells_atoms_by_number_of_bonds_in_r2scan": {"La": {"5": 8, "6": 17, "7": 15, "8": 2}, "O": {"3": 3, "4": 47, "5": 12, "6": 1}}, "structure_before_relaxing_made_from_the_r2scan_host": {"lattice_angstrom": [[12.421, 0.421, 0.186], [0.425, 12.312, 0.241], [0.185, 0.238, 12.143]], "positions_angstrom": {"La1": [4.16, 7.69, 5.84], "La2": [9.65, 11.9, 9.86], "La3": [10.95, 7.91, 4.19], "La4": [7.41, 8.99, 4.88], "La5": [1.46, 9.87, 4.12], "La6": [0.98, 8.54, 7.6], "La7": [1.62, 6.64, 2.17], "La8": [3.49, 9.17, 10.96], "La9": [10.35, 8.55, 9.67], "La10": [2.48, 11.75, 0.96], "La11": [3.89, 10.97, 7.68], "La12": [0.43, 1.17, 6.45], "La13": [2.88, 1.97, 9.9], "La14": [11.09, 0.85, 3.43], "La15": [5.96, 11.67, 10.76], "La16": [8.38, 11.49, 2.75], "La17": [4.83, 6.02, 12.04], "La18": [8.47, 5.75, 6.68], "La19": [6.52, 2.39, 9.13], "La20": [6.88, 8.6, 8.55], "La21": [10.77, 6.17, 0.32], "La22": [4.8, 8.68, 2.32], "La23": [4.47, 5.54, 8.35], "La24": [11.04, 4.44, 4.1], "La25": [4.81, 12.5, 3.65], "La26": [11.62, 10.38, 1.04], "La27": [1.58, 5.58, 10.2], "La28": [1.01, 11.6, 9.94], "La29": [7.2, 2.44, 3.92], "La30": [7.65, 8.65, 12.23], "La31": [7.83, 6.08, 2.73], "La32": [10.48, 10.85, 6.29], "La33": [9.29, 2.31, 6.63], "La34": [1.57, 3.12, 1.08], "La35": [8.09, 5.39, 10.48], "La36": [11.13, 4.41, 8.86], "La37": [4.08, 2.4, 6.28], "La38": [5.24, 2.47, 0.69], "La39": [7.07, 12.0, 6.69], "La40": [11.02, 2.14, 12.18], "La41": [4.62, 4.96, 3.65], "O42": [3.0, 7.71, 3.79], "O43": [6.21, 4.19, 10.94], "O44": [0.93, 1.55, 11.61], "O45": [8.65, 6.51, 12.48], "O46": [6.22, 6.57, 7.38], "O47": [10.91, 5.13, 6.61], "O48": [0.17, 11.58, 5.33], "O49": [8.94, 6.93, 8.77], "O50": [10.26, 6.12, 2.58], "O51": [5.58, 9.43, 6.55], "O52": [8.47, 3.92, 8.38], "O53": [4.4, 3.28, 8.46], "O54": [2.92, 3.92, 11.28], "O55": [3.86, 4.99, 5.91], "O56": [12.84, 6.0, 4.26], "O57": [6.54, 7.21, 10.6], "O58": [2.16, 9.82, 9.03], "O59": [6.74, 2.1, 6.32], "O60": [6.37, 0.97, 2.03], "O61": [1.81, 2.81, 5.64], "O62": [5.86, 7.16, 4.21], "O63": [1.36, 10.24, 11.85], "O64": [5.23, 9.75, 0.22], "O65": [5.13, 9.86, 9.39], "O66": [8.86, 0.67, 4.42], "O67": [4.46, 12.48, 5.9], "O68": [12.52, 8.84, 2.68], "O69": [11.47, 10.37, 8.65], "O70": [3.43, 11.86, 10.85], "O71": [0.65, 5.27, 0.39], "O72": [5.96, 6.87, 1.39], "O73": [3.56, 6.82, 10.21], "O74": [2.58, 9.47, 6.21], "O75": [9.76, 10.01, 4.17], "O76": [1.96, 0.55, 8.1], "O77": [4.83, 2.62, 4.08], "O78": [1.05, 4.01, 8.54], "O79": [11.15, 2.11, 8.19], "O80": [6.52, 4.14, 2.39], "O81": [6.75, 11.35, 4.43], "O82": [8.04, 13.15, 10.68], "O83": [10.39, 4.28, 11.19], "O84": [0.61, 11.32, 2.32], "O85": [4.95, 1.61, 10.93], "O86": [12.11, 9.07, 5.85], "O87": [11.63, 2.87, 2.13], "O88": [8.2, 9.97, 10.22], "O89": [8.64, 4.17, 4.69], "O90": [7.45, 9.22, 2.36], "O91": [10.29, 12.47, 1.75], "O92": [10.29, 8.6, -0.15], "O93": [3.28, 4.7, 1.86], "O94": [2.38, 6.64, 7.57], "O95": [11.16, 2.42, 5.19], "O96": [3.21, 1.4, 1.52], "O97": [11.44, 12.35, 11.29], "O98": [5.79, 12.6, 8.54], "O99": [9.22, 12.53, 7.67], "O100": [3.27, 7.61, 0.82], "O101": [3.46, 10.71, 2.91], "O102": [8.82, 7.14, 4.86], "O103": [11.84, 6.82, 9.96], "O104": [8.43, 9.8, 6.94], "Ca105": [1.34, 4.95, 6.2]}}, "gap_in_hse06_ev": 4.7, "gap_in_r2scan_ev": 3.69, "levels": [{"charges": "0/−1", "above_valence_edge_in_hse06_ev": 0.65, "below_conduction_edge_in_hse06_ev": 4.05, "above_valence_edge_in_r2scan_ev": 0.05, "notes_on_hse06": ["Here the spin changes on the atoms beside the Ca, and hardly on the Ca itself."]}], "vertical_levels": [{"from_charge": "0", "to_charge": "−1", "above_valence_edge_in_hse06_ev": 2.44, "below_conduction_edge_in_hse06_ev": 2.25}], "states_in_hse06": [{"charge": "0", "unpaired_electrons": 1, "carriers": "on or beside the defect", "lowest_of_the_charges_tried_at_fermi_levels": "below 0.65 eV", "formation_energy_in_r2scan_ev": 3.63, "bonds_of_the_added_Ca": "O at 2.19, O at 2.30, O at 2.36, O at 2.44 Å", "atoms_with_most_spin": [{"atom": "O55", "spin": 0.5, "from_the_added_atom_angstrom": 2.4, "bonds": "Ca at 2.44, La at 2.48, La at 2.56, La at 2.64, La at 2.84 Å"}, {"atom": "O94", "spin": 0.48, "from_the_added_atom_angstrom": 2.4, "bonds": "Ca at 2.36, La at 2.45, La at 2.49, La at 2.52 Å"}], "other_minima": [{"uncorrected_energy_over_this_in_hse06_ev": -0.3, "unpaired_electrons": 1, "carriers": "some trapped elsewhere in the film"}, {"uncorrected_energy_over_this_in_hse06_ev": 0.18, "unpaired_electrons": 1}, {"uncorrected_energy_over_this_in_hse06_ev": 0.28, "unpaired_electrons": 1}], "unpaired_electrons_tried_in_either_method": [1], "starts": {"HSE06": 4, "r²SCAN": 9}, "largest_force_ev_per_angstrom": 0.03, "relaxed_positions_of_atoms_that_moved_over_0.15_angstrom": {"La21": [10.73, 6.13, 0.49], "La27": [1.56, 5.56, 10.35], "O54": [2.99, 3.91, 11.41], "O55": [3.79, 5.16, 5.99], "O66": [8.82, 0.74, 4.29], "O78": [1.13, 3.85, 8.92], "O92": [10.5, 8.46, -0.14], "O94": [2.61, 6.52, 7.29], "O103": [12.25, 7.11, 9.37]}}, {"charge": "−1", "unpaired_electrons": 0, "lowest_of_the_charges_tried_at_fermi_levels": "above 0.65 eV", "formation_energy_in_r2scan_ev": 3.68, "correction_included_in_hse06_ev": 0.16, "bonds_of_the_added_Ca": "O at 2.21, O at 2.30, O at 2.32, O at 2.36 Å", "unpaired_electrons_tried_in_either_method": [0], "starts": {"HSE06": 1, "r²SCAN": 9}, "largest_force_ev_per_angstrom": 0.036, "relaxed_positions_of_atoms_that_moved_over_0.15_angstrom": {"La27": [1.6, 5.57, 10.36], "O47": [10.72, 5.04, 6.66], "O54": [2.99, 3.92, 11.41], "O78": [1.14, 3.86, 8.95], "Ca105": [1.56, 5.0, 5.99]}}]}